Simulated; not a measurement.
{"formula": "CaNiGe3", "space_group": "Cmmm", "property": "relaxed structure and formation energy", "method": {"name": "r²SCAN", "program": "dft", "known_error": "On alloys and other crystals with few anions or none in our tests, it missed measured formation enthalpies by 0.05 eV per atom and volumes by 1.5% on average. Its competing phases and elements may have used any of our builds. Put on one zero, their energies agreed within 0.13 meV per atom in nine of ten, but about one magnetic run in fifty ended in another state."}, "notes": ["A learned potential took the relaxation's first steps, and DFT finished it. No distortion of lower symmetry was looked for, except any that an order of spins or orbitals brings, so the crystal may be unstable against one.", "The hull is built from a list of measured and predicted phases of these elements, in the same method. Most of those were relaxed by a learned potential and then loosely by DFT, which in a few left the potential's cell as it was.", "In our tests the cohesive energies of 22 transition metals missed by 0.4 eV per atom on average, and a compound carries its elements' errors in proportion.", "The states at the Fermi level are averaged over about 0.1 eV.", "A label such as Ge1 counts that element's sites, in the structure's order.", "The formation energy is relative to fcc Ca, ferromagnetic fcc Ni and diamond Ge."], "structure": {"cell": {"a": 4.066, "b": 21.786, "c": 4.156}, "sites": [["Ca", "4i", 0, 0.168, 0], ["Ni", "4j", 0, 0.3911, 0.5], ["Ge", "4i", 0, 0.4434, 0], ["Ge", "4j", 0, 0.0566, 0.5], ["Ge", "4j", 0, 0.2841, 0.5]], "relaxed_in": "r²SCAN", "before_relaxation": {"source": "a guess, made by putting other elements into a structure that a learned potential had relaxed, and scaling its cell", "space_group": "Cmmm", "cell": {"a": 4.13, "b": 21.893, "c": 4.231}, "sites": [["Ca", "4i", 0, 0.1687, 0], ["Ni", "4j", 0, 0.3921, 0.5], ["Ge", "4i", 0, 0.4424, 0], ["Ge", "4j", 0, 0.0576, 0.5], ["Ge", "4j", 0, 0.2855, 0.5]]}}, "values": {"formation_energy_eV_per_atom": -0.46, "energy_above_hull_meV_per_atom": 0, "cohesive_energy_eV_per_atom": 4.13, "band_gap_eV": 0.0, "states_at_fermi_level_per_eV_per_atom": 0.32, "unenhanced_sommerfeld_coefficient_mJ_per_K2_per_mol_of_atoms": 0.75, "density_g_per_cm3": 5.71, "volume_Å3_per_atom": 18.41, "magnetic_order": "none", "dimensions_of_bonding": 3, "is_polar": false, "nearest_neighbours_Å": {"Ni–Ge": 2.33, "Ca–Ge": 3.09}, "neighbours": {"Ca": "10 Ge at 3.09 to 3.27 Å and 4 Ni at 3.18 Å", "Ni": "5 Ge (3 at 2.33 and 2 at 2.37 Å) and 4 Ca at 3.18 Å", "Ge1": "2 Ni at 2.37 Å, 1 Ge at 2.47 Å and 2 Ca at 3.17 Å [4 more Ge at 2.91 Å]", "Ge2": "2 Ni at 2.33 Å, 1 Ge at 2.47 Å and 2 Ca at 3.19 Å [4 more Ge at 2.91 Å]", "Ge3": "1 Ni at 2.33 Å, 2 Ge at 2.52 Å and 6 Ca (4 at 3.09 and 2 at 3.27 Å)"}, "lowest_mixture_of_other_formulas": [{"formula": "CaNiGe2", "space_group": "Cmcm", "share_of_atoms": 0.8, "formation_energy_eV_per_atom": -0.57, "structure_is_from": "the Materials Project"}, {"formula": "Ge", "share_of_atoms": 0.2}], "energy_above_that_mixture_meV_per_atom": -4}, "notes_on_the_results": {"notes": ["Another structure of this formula, one from Alexandria in space group I4mm, lies 20 meV per atom above the crystal.", "No lower state came from starting with parallel or opposed spins."]}, "run_times": {"relaxation_and_ground_state": ["The learned potential PET-OMat, first guess at the structure, which DFT may not use (10 atoms): 9 s on 4 vCPUs (Intel Xeon).", "r²SCAN single point, 10 runs (10 atoms): from 14 s (200 k-points, light settings) to 71 s (243 k-points, spin-polarised, light settings) on 4 vCPUs, summing to 4.9 min.", "r²SCAN single point, 4 runs (20 atoms, spin-polarised, light settings): from 12 s (135 k-points) to 21 s (144 k-points) on 16 vCPUs (AMD EPYC), summing to 62 s.", "r²SCAN relaxation (10 atoms, 243 k-points, 5 steps): 10 s on 16 vCPUs (AMD EPYC).", "r²SCAN single point with band energies (10 atoms, 240 k-points, bands at 254 k-points): 19 s on 16 vCPUs (AMD EPYC).", "Together these used 44 vCPU-minutes."]}}